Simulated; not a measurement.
{"formula": "HgF", "space_group": "I4/mmm", "property": "relaxed structure and ground state", "method": {"name": "LAK", "program": "VASP 6.6.1", "in_general": "The crystal is relaxed with density functional theory in VASP, a plane-wave PAW code, using LAK, a meta-GGA functional, with spin. DFT starts from a learned potential's guess (PET-MAD or PET-OMat) where that lies near the starting structure, and from the starting structure too where the guess goes far. A few collinear magnetic orders are tried wherever a moment survives, and the relaxation keeps the starting symmetry unless such an order lowers it. All this is at 0 K, for perfectly ordered crystals, without zero-point energy, spin–orbit coupling, a Hubbard U or long-range dispersion forces. VASP gives the energies, forces and stresses, and our own optimiser moves the atoms and the cell, with the stress corrected for the finite cutoff."}, "values": {"volume_Å3_per_atom": 19.28, "density_g_per_cm3": 9.45, "formation_energy_eV_per_atom": -1.367, "band_gap_eV": 1.8, "least_direct_gap_eV": 2.75, "magnetic_order": "none"}, "structure": {"cell": {"a": 3.728, "c": 11.098}, "sites": [["Hg", "4e", 0, 0, 0.1162], ["F", "4e", 0, 0, 0.3122]], "relaxed_in": "LAK", "starting_structure": "a measured one from the Crystallography Open Database", "before_relaxation": {"space_group": "I4/mmm", "cell": {"a": 3.66, "c": 10.9}, "sites": [["Hg", "4e", 0, 0, 0.111], ["F", "4e", 0, 0, 0.323]]}}, "measured": ["Measured at an unlisted temperature: a = 3.660 Å and c = 10.900 Å (Wyckoff, Crystal Structures, volume 1, 1963; COD 9008977). The relaxed volume is 5.6% larger. In the measured cell, the relaxed fractional coordinates put every atom within 0.12 Å of its measured place."], "notes_on_the_results": {"notes": ["Relaxed HgF: space group I4/mmm, 4 atoms in the primitive cell, 19.28 Å³ per atom, 9.45 g/cm³", "Neighbours: Hg has 5 F (1 at 2.18 and 4 at 2.75 Å) and 1 Hg at 2.58 Å. F has 5 Hg (1 at 2.18 and 4 at 2.75 Å).", "The strongest bonds, judged by their lengths, form separate Hg₂F₂ groups, and the shortest contact between those is Hg–F at 2.75 Å.", "Formation energy: −1.367 eV per atom, from fcc Hg (space group Fm-3m, not its usual form) and F₂ molecules.", "Magnetism: no moments survive from a start with parallel spins.", "Band gap (LAK): 1.80 eV, indirect, from the zone-boundary point k = (0.5, 0.5, 0.5) to the zone-boundary point k = (0, 0, 1). The least direct gap is 2.75 eV, at the zone-boundary point k = (0, 0, 1). Here k is in the reciprocal axes of the conventional cell."]}, "run_times": {"this_calculation": ["VASP, LAK single point (4 atoms, 75 k-points, spin-polarised, light settings): 41 s on 4 vCPUs (Intel Xeon).", "The learned potential PET-OMat, finite-difference Hessian to precondition DFT's relaxation, 2 runs (4 atoms): 10 to 12 s each on 4 vCPUs (Intel Xeon).", "VASP, LAK relaxation, 2 runs (4 atoms): 1.7 min (75 k-points, 4 steps) and 1.9 min (243 k-points, 3 steps) on 4 vCPUs (Intel Xeon).", "VASP, LAK single point with band energies (4 atoms, 147 k-points, bands at 96 k-points): 89 s on 4 vCPUs (Intel Xeon).", "Together these used 24 vCPU-minutes."]}}